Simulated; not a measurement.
{"formula": "Cs5P5Se12", "space_group": "P-4", "property": "relaxed structure and ground state", "method": {"name": "BLYP", "program": "dft", "in_general": "The crystal is relaxed with density functional theory in a plane-wave PAW code, using BLYP, a GGA functional, with spin. DFT starts from a learned potential's guess (PET-MAD or PET-OMat) where that lies near the starting structure, and from the starting structure too where the guess goes far. A few collinear magnetic orders are tried wherever a moment survives, and the relaxation keeps the starting symmetry unless such an order lowers it. All this is at 0 K, for perfectly ordered crystals, without zero-point energy, spin–orbit coupling, a Hubbard U or long-range dispersion forces."}, "values": {"volume_Å3_per_atom": 40.89, "density_g_per_cm3": 3.26, "formation_energy_eV_per_atom": -0.623, "band_gap_eV": 1.37, "least_direct_gap_eV": 1.44, "magnetic_order": "none"}, "structure": {"cell": {"a": 14.948, "c": 8.051}, "sites": [["Cs", "2e", 0, 0, 0.2485], ["Cs", "4h", 0.0283, 0.3168, 0.2534], ["Cs", "4h", 0.3015, 0.3429, 0.7218], ["P", "2g", 0, 0.5, 0.7464], ["P", "4h", 0.1107, 0.7416, 0.7449], ["P", "4h", 0.1979, 0.6077, 0.731], ["Se", "4h", 0.0293, 0.3178, 0.7377], ["Se", "4h", 0.1217, 0.5191, 0.932], ["Se", "4h", 0.1443, 0.8217, 0.5215], ["Se", "4h", 0.1413, 0.8119, 0.9794], ["Se", "4h", 0.1748, 0.5442, 0.4886], ["Se", "4h", 0.3354, 0.6239, 0.8098]], "relaxed_in": "BLYP", "starting_structure": "a measured one from the Crystallography Open Database", "before_relaxation": {"space_group": "P-4", "cell": {"a": 13.968, "c": 7.546}, "sites": [["Cs", "2e", 0, 0, 0.2477], ["Cs", "4h", 0.0355, 0.324, 0.2544], ["Cs", "4h", 0.3124, 0.3453, 0.7288], ["P", "2g", 0, 0.5, 0.754], ["P", "4h", 0.1125, 0.7436, 0.7463], ["P", "4h", 0.1994, 0.6076, 0.7322], ["Se", "4h", 0.0355, 0.3129, 0.7479], ["Se", "4h", 0.1275, 0.5222, 0.9526], ["Se", "4h", 0.1473, 0.822, 0.5089], ["Se", "4h", 0.1492, 0.8144, 0.991], ["Se", "4h", 0.1651, 0.5356, 0.4867], ["Se", "4h", 0.3466, 0.6302, 0.7868]]}}, "measured": ["Measured at 292 K: a = 13.968 Å and c = 7.546 Å (Chung et al., Chemical Communications, 2007; COD 7102351). The relaxed volume is 22.2% larger. In the measured cell, the relaxed fractional coordinates put every atom within 0.25 Å of its measured place. One P atom's 3 nearest Se in the measured crystal lie at a mean of 2.19 Å, and in the relaxed one the same atoms lie at a mean of 2.25 Å. Either the calculation or the measurement may be at fault, since published coordinates are often much less sure than the cell."], "notes_on_the_results": {"notes": ["Relaxed Cs₅P₅Se₁₂: space group P-4, 44 atoms in the primitive cell, 40.89 Å³ per atom, 3.26 g/cm³", "Neighbours: Cs1 has 8 Se at 3.90 to 4.13 Å and 2 Cs at 4.00 and 4.05 Å [distorted CsSe₈ cube; 2 more Se at 4.77 Å]. Cs2 has 10 Se at 3.87 to 4.46 Å [1 more Se at 5.23 Å]. Cs3 has 9 Se at 3.81 to 4.42 Å [1 more Se at 5.09 Å]. P1 has 4 Se (2 at 2.37 and 2 at 2.76 Å, the nearest two 102° apart). P2 and P3 have 3 Se at 2.16 to 2.38 Å and 1 P at 2.39 Å. Se1 has 2 P at 2.27 and 2.76 Å (104° apart) and 3 Cs (1 at 3.90, 1 at 4.09 and 1 at 4.15 Å). Se2 has 2 P at 2.37 and 2.38 Å (90° apart) and 3 Cs (1 at 4.13, 1 at 4.21 and 1 at 4.22 Å). Se3 and Se4 have 1 P at 2.21 to 2.22 Å and 5 Cs at 3.87 to 4.21 Å. Se5 has 1 P at 2.20 Å and 4 Cs at 3.81 to 4.46 Å. Se6 has 1 P at 2.16 Å and 3 Cs (1 at 3.93, 1 at 4.29 and 1 at 4.42 Å). The shortest Cs–P distance is 4.20 Å.", "Formation energy: −0.623 eV per atom, from bcc Cs (space group Im-3m), black P (space group Cmce; measured enthalpies usually start from red P or else from white P, which lies higher) and trigonal Se (space group P3_121).", "Magnetism: no moments survive from a start with parallel spins.", "Band gap (BLYP): 1.37 eV, indirect, from Γ to M. At their nearest, the two edges' k-points lie 0.30 Å⁻¹ apart. The least direct gap is 1.44 eV, at M."]}, "run_times": {"this_calculation": ["The learned potential PET-MAD, first guess at the structure, which DFT may not use (44 atoms): 14 s on 4 vCPUs (AMD EPYC).", "BLYP single point (44 atoms, 8 k-points, spin-polarised): 6.2 min on 4 vCPUs (Intel Xeon).", "BLYP relaxation, 3 runs (44 atoms): from 37 s (8 k-points, 9 steps) to 1.9 min (24 k-points, 2 steps) on 16 vCPUs, summing to 4.0 min.", "BLYP single point with band energies, 2 runs (44 atoms, 8 k-points): 54 s (bands at 10 k-points) and 77 s (bands at 47 k-points) on 16 vCPUs (AMD EPYC).", "Together these used 2.1 vCPU-hours."]}}